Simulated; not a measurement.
{"material": "β-Al₀.₇₅In₀.₂₅GaO₃/β-Ga₂O₃ on β-In₀.₂₅Ga₁.₇₅O₃(−201)", "family": "junctions of β-Ga₂O₃'s alloys", "design": {"substrate": "beta-In0.25Ga1.75O3", "face": "-201", "first": "beta-Al0.75In0.25GaO3", "second": "beta-Ga2O3"}, "junction": "β-Al₀.₇₅In₀.₂₅GaO₃/β-Ga₂O₃ on β-In₀.₂₅Ga₁.₇₅O₃(−201)", "structure": "β-gallia", "substrate": "β-In₀.₂₅Ga₁.₇₅O₃", "face": "(−201)", "method": {"program": "dft", "version": "0.2.0 for most permittivities and relaxations of superlattices", "settings": "PAW at 520 eV. Each layer is relaxed in r²SCAN as a strained bulk crystal. Its band edges are those of a dielectric-dependent hybrid, which is PBE0 with its share of exact exchange set once to the inverse of the layer's electronic permittivity in r²SCAN. r²SCAN adds the shifts from a finer k-mesh and from spin–orbit coupling. The potentials at the atoms of an r²SCAN superlattice line up the two layers, whose middles are held while the interfaces relax, and the barriers are the mean of its two interfaces'."}, "check_against_measurements": {"summary": "The barrier for electrons was compared with 10 measured junctions of β-(Al,Ga)₂O₃ on β-Ga₂O₃ (Bhuiyan et al., 2020, 2021 and 2023; Wakabayashi et al., 2018), each a valence offset from photoemission plus measured gaps, with up to 52% Al, which was rounded to eighths. Its mean error was 0.07 eV in a value and 0.12 eV in a change between two junctions, but nine of the ten come from one laboratory and are uncertain by 0.15 to 0.2 eV, and four are on (100), which isn't offered here since its calculated value depends by up to 0.2 eV on where the alloy's cell is cut. The barrier for holes, on which the type of alignment rests, failed its check, and the face's effect, alloys with In or more Al, other substrates and the gaps are unchecked.", "properties": {"barrier for electrons": {"bar": "met", "least_change_taken_as_resolved": "0.2 eV"}}, "failed": {"barrier for holes": "an error in a change of 0.133 eV, against a bar of 0.06 and 0.125 for predicting no change"}}, "warnings": "An alloy is one small ordered cell, the interfaces are undoped, and the atoms don't vibrate. Whether a layer could be grown, or would relax its strain, separate or take another structure, is untested.", "definitions": "The barrier for electrons is the second layer's conduction edge less the first's, and that for holes is the first's valence edge less the second's. Of the four methods, the last is the result, and the only one that the check against measurements speaks of. The substrate only sets the lattice in the plane. Strain is positive under tension, against a lattice that in an alloy is interpolated linearly between calculated ones.", "barriers_from_the_first_layer_into_the_second_eV": {"r²SCAN": {"electrons": -0.518, "holes": 0.187}, "HSE06": {"electrons": -0.462, "holes": 0.176}, "dielectric-dependent hybrid": {"electrons": -0.545, "holes": 0.027}, "that hybrid with spin–orbit coupling": {"electrons": -0.545, "holes": 0.026}}, "calculated_alignment": "between straddling and staggered, as one barrier is under 0.1 eV", "layers": [{"material": "β-Al₀.₇₅In₀.₂₅GaO₃", "is_an_ordered_model_of_an_alloy": true, "strains_along_the_cell_vectors_in_the_plane_percent": [1.4, 1.61], "principal_strains_in_the_plane_percent": [1.4, 1.61], "strain_along_the_growth_percent": -1.24, "mean_bonds_A": {"In–O": 2.146, "Al–O": 1.966, "Ga–O in tetrahedra": 1.854}, "electronic_permittivity_r2scan": 3.52, "share_of_exact_exchange": 0.284, "orbitals_of_the_edges_r2scan": {"valence": {"O 2p": 0.983, "Ga 3d": 0.009}, "conduction": {"O 2s": 0.291, "O 2p": 0.069, "In 5s": 0.156, "Al 3s": 0.13, "Ga 4s": 0.343, "Ga 4p": 0.006}}, "gap_eV": {"r²SCAN": 3.149, "HSE06": 4.247, "dielectric-dependent hybrid": 5.321, "that hybrid with spin–orbit coupling": 5.322}, "structure_before_relaxing_A": {"symbols": ["O", "O", "O", "O", "O", "O", "O", "O", "O", "O", "O", "O", "In", "Al", "Al", "Al", "Ga", "Ga", "Ga", "Ga"], "cell": [[14.995654, 0.0, 0.0], [0.0, 3.086, 0.0], [3.389112, 0.0, 4.630473]], "positions": [[3.329685, 0.0, 1.004813], [10.827512, 1.543, 1.004813], [13.266975, 0.0, 1.018704], [5.769149, 1.543, 1.018704], [8.335959, 0.0, 1.227075], [15.833786, 1.543, 1.227075], [10.048807, 0.0, 3.403398], [2.55098, 1.543, 3.403398], [5.11779, 0.0, 3.611769], [12.615617, 1.543, 3.611769], [15.05508, 0.0, 3.62566], [7.557253, 1.543, 3.62566], [5.118857, 0.0, 0.027783], [12.616684, 1.543, 0.027783], [13.265908, 0.0, 4.60269], [5.768082, 1.543, 4.60269], [14.950853, 0.0, 1.782732], [7.453026, 1.543, 1.782732], [3.433913, 0.0, 2.847741], [10.931739, 1.543, 2.847741]]}, "structure_after_relaxing_A": {"symbols": ["O", "O", "O", "O", "O", "O", "O", "O", "O", "O", "O", "O", "In", "Al", "Al", "Al", "Ga", "Ga", "Ga", "Ga"], "cell": [[14.995654, 0.0, 0.0], [0.0, 3.086, 0.0], [3.51576, 0.0, 4.614525]], "positions": [[3.157352, -0.0, 1.020464], [10.951249, 1.543, 0.955536], [13.261657, -0.0, 0.961555], [5.913605, 1.543, 1.112797], [8.536111, 0.0, 1.217335], [15.798651, 1.543, 1.194965], [10.357642, 0.0, 3.344584], [2.533747, 1.543, 3.439542], [5.057155, -0.0, 3.688556], [12.831064, 1.543, 3.687787], [15.14486, -0.0, 3.625059], [7.45755, 1.543, 3.568958], [5.098396, -0.0, -0.018589], [12.5965, 1.543, -0.001623], [13.5019, 0.0, 4.609996], [5.742753, 1.543, 4.592226], [14.942375, -0.0, 1.749208], [7.623551, 1.543, 1.705271], [3.391192, -0.0, 2.882754], [11.216825, 1.543, 2.808869]]}}, {"material": "β-Ga₂O₃", "is_an_ordered_model_of_an_alloy": false, "strains_along_the_cell_vectors_in_the_plane_percent": [1.76, 1.55], "principal_strains_in_the_plane_percent": [1.55, 1.76], "strain_along_the_growth_percent": -1.29, "mean_bonds_A": {"Ga–O": 2.013, "Ga–O in tetrahedra": 1.853}, "electronic_permittivity_r2scan": 3.81, "share_of_exact_exchange": 0.262, "orbitals_of_the_edges_r2scan": {"valence": {"O 2p": 0.985, "Ga 3d": 0.011}, "conduction": {"O 2s": 0.313, "O 2p": 0.01, "Ga 4s": 0.669, "Ga 4p": 0.008}}, "gap_eV": {"r²SCAN": 2.819, "HSE06": 3.961, "dielectric-dependent hybrid": 4.802, "that hybrid with spin–orbit coupling": 4.803}, "structure_before_relaxing_A": {"symbols": ["O", "O", "O", "O", "O", "O", "O", "O", "O", "O", "O", "O", "Ga", "Ga", "Ga", "Ga", "Ga", "Ga", "Ga", "Ga"], "cell": [[14.995654, 0.0, 0.0], [0.0, 3.086, 0.0], [3.393107, 0.0, 4.644828]], "positions": [[3.330552, 0.0, 1.007928], [10.828379, 1.543, 1.007928], [13.267854, 0.0, 1.021862], [5.770027, 1.543, 1.021862], [8.337018, 0.0, 1.230879], [15.834844, 1.543, 1.230879], [10.051743, 0.0, 3.413949], [2.553916, 1.543, 3.413949], [5.120906, 0.0, 3.622966], [12.618733, 1.543, 3.622966], [15.058208, 0.0, 3.636901], [7.560381, 1.543, 3.636901], [5.118881, 0.0, 0.027869], [12.616708, 1.543, 0.027869], [13.269879, 0.0, 4.616959], [5.772053, 1.543, 4.616959], [14.952391, 0.0, 1.788259], [7.454564, 1.543, 1.788259], [3.436369, 0.0, 2.856569], [10.934196, 1.543, 2.856569]]}, "structure_after_relaxing_A": {"symbols": ["O", "O", "O", "O", "O", "O", "O", "O", "O", "O", "O", "O", "Ga", "Ga", "Ga", "Ga", "Ga", "Ga", "Ga", "Ga"], "cell": [[14.995654, 0.0, 0.0], [0.0, 3.086, 0.0], [3.475483, 0.0, 4.630148]], "positions": [[3.365695, 0.0, 1.008698], [10.863522, 1.543, 1.008698], [13.313495, 0.0, 0.99753], [5.815668, 1.543, 0.99753], [8.360645, 0.0, 1.215823], [15.858472, 1.543, 1.215823], [10.110492, 0.0, 3.414325], [2.612665, 1.543, 3.414325], [5.157642, 0.0, 3.632618], [12.655469, 1.543, 3.632618], [15.105442, 0.0, 3.62145], [7.607615, 1.543, 3.62145], [5.119577, 0.0, 0.018166], [12.617404, 1.543, 0.018166], [13.351559, 0.0, 4.611982], [5.853733, 1.543, 4.611982], [14.993306, 0.0, 1.753354], [7.49548, 1.543, 1.753354], [3.47783, 0.0, 2.876794], [10.975657, 1.543, 2.876794]]}}], "superlattice": {"thicknesses_A": {"β-Al₀.₇₅In₀.₂₅GaO₃": 13.8, "β-Ga₂O₃": 13.9}, "atoms_held": [1, 4, 7, 10, 13, 16, 19, 22, 25, 28, 31, 34, 37, 40, 43, 46, 49, 52, 55, 58, 61, 64, 67, 70, 73, 76, 79, 82, 85, 88, 91, 94, 97, 100, 103, 106, 109, 112, 115, 118], "structure_before_relaxing_A": {"symbols": ["O", "O", "O", "O", "O", "O", "O", "O", "O", "O", "O", "O", "O", "O", "O", "O", "O", "O", "O", "O", "O", "O", "O", "O", "O", "O", "O", "O", "O", "O", "O", "O", "O", "O", "O", "O", "In", "In", "In", "Al", "Al", "Al", "Al", "Al", "Al", "Al", "Al", "Al", "Ga", "Ga", "Ga", "Ga", "Ga", "Ga", "Ga", "Ga", "Ga", "Ga", "Ga", "Ga", "O", "O", "O", "O", "O", "O", "O", "O", "O", "O", "O", "O", "O", "O", "O", "O", "O", "O", "O", "O", "O", "O", "O", "O", "O", "O", "O", "O", "O", "O", "O", "O", "O", "O", "O", "O", "Ga", "Ga", "Ga", "Ga", "Ga", "Ga", "Ga", "Ga", "Ga", "Ga", "Ga", "Ga", "Ga", "Ga", "Ga", "Ga", "Ga", "Ga", "Ga", "Ga", "Ga", "Ga", "Ga", "Ga"], "cell": [[14.995654, 0.0, 0.0], [0.0, 3.086, 0.0], [5.978075, 0.0, 27.734019]], "positions": [[3.157352, 0.0, 1.020464], [6.673112, 0.0, 5.634989], [10.188872, 0.0, 10.249514], [10.951249, 1.543, 0.955536], [14.467009, 1.543, 5.570061], [2.987115, 1.543, 10.184586], [13.261657, 0.0, 0.961555], [1.781763, 0.0, 5.57608], [5.297523, 0.0, 10.190605], [5.913605, 1.543, 1.112797], [9.429365, 1.543, 5.727322], [12.945125, 1.543, 10.341847], [8.536111, 0.0, 1.217335], [12.051871, 0.0, 5.83186], [15.567631, 0.0, 10.446385], [0.802997, 1.543, 1.194965], [4.318757, 1.543, 5.80949], [7.834517, 1.543, 10.424015], [10.357642, 0.0, 3.344584], [13.873402, 0.0, 7.959109], [17.389162, 0.0, 12.573634], [2.533747, 1.543, 3.439542], [6.049507, 1.543, 8.054067], [9.565267, 1.543, 12.668592], [5.057155, 0.0, 3.688556], [8.572915, 0.0, 8.303081], [12.088675, 0.0, 12.917606], [12.831064, 1.543, 3.687787], [16.346824, 1.543, 8.302312], [4.86693, 1.543, 12.916837], [15.14486, 0.0, 3.625059], [3.664966, 0.0, 8.239584], [7.180726, 0.0, 12.854109], [7.45755, 1.543, 3.568958], [10.97331, 1.543, 8.183483], [14.48907, 1.543, 12.798008], [11.076471, 0.0, 27.71543], [8.614156, 0.0, 4.595936], [12.129916, 0.0, 9.210461], [18.574575, 1.543, 27.732396], [1.116606, 1.543, 4.612902], [4.632366, 1.543, 9.227427], [13.5019, 0.0, 4.609996], [2.022006, 0.0, 9.224521], [5.537766, 0.0, 13.839046], [5.742753, 1.543, 4.592226], [9.258513, 1.543, 9.206751], [12.774273, 1.543, 13.821276], [14.942375, 0.0, 1.749208], [3.462481, 0.0, 6.363733], [6.978241, 0.0, 10.978258], [7.623551, 1.543, 1.705271], [11.139311, 1.543, 6.319796], [14.655071, 1.543, 10.934321], [3.391192, 0.0, 2.882754], [6.906952, 0.0, 7.497279], [10.422712, 0.0, 12.111804], [11.216825, 1.543, 2.808869], [14.732585, 1.543, 7.423394], [3.252691, 1.543, 12.037919], [13.912975, 0.0, 14.852273], [17.388458, 0.0, 19.482421], [5.868287, 0.0, 24.112569], [6.415148, 1.543, 14.852273], [9.890631, 1.543, 19.482421], [13.366114, 1.543, 24.112569], [8.865121, 0.0, 14.841105], [12.340604, 0.0, 19.471253], [15.816087, 0.0, 24.101401], [16.362948, 1.543, 14.841105], [4.842777, 1.543, 19.471253], [8.31826, 1.543, 24.101401], [3.912271, 0.0, 15.059398], [7.387754, 0.0, 19.689546], [10.863237, 0.0, 24.319694], [11.410098, 1.543, 15.059398], [14.885581, 1.543, 19.689546], [18.361064, 1.543, 24.319694], [5.662118, 0.0, 17.2579], [9.137601, 0.0, 21.888048], [12.613084, 0.0, 26.518196], [13.159945, 1.543, 17.2579], [16.635428, 1.543, 21.888048], [20.110911, 1.543, 26.518196], [15.704922, 0.0, 17.476193], [19.180405, 0.0, 22.106341], [7.660234, 0.0, 26.736489], [8.207095, 1.543, 17.476193], [11.682578, 1.543, 22.106341], [15.158061, 1.543, 26.736489], [10.657068, 0.0, 17.465025], [14.132551, 0.0, 22.095173], [17.608034, 0.0, 26.725321], [18.154895, 1.543, 17.465025], [6.634724, 1.543, 22.095173], [10.110207, 1.543, 26.725321], [15.666857, 0.0, 13.861741], [4.146686, 0.0, 18.491889], [7.622169, 0.0, 23.122037], [8.16903, 1.543, 13.861741], [11.644513, 1.543, 18.491889], [15.119996, 1.543, 23.122037], [8.903185, 0.0, 18.455557], [12.378668, 0.0, 23.085705], [15.854151, 0.0, 27.715853], [16.401013, 1.543, 18.455557], [19.876496, 1.543, 23.085705], [8.356325, 1.543, 27.715853], [10.544932, 0.0, 15.596929], [14.020415, 0.0, 20.227077], [17.495898, 0.0, 24.857225], [18.04276, 1.543, 15.596929], [6.522589, 1.543, 20.227077], [9.998072, 1.543, 24.857225], [14.02511, 0.0, 16.720369], [17.500593, 0.0, 21.350517], [5.980422, 0.0, 25.980665], [6.527283, 1.543, 16.720369], [10.002766, 1.543, 21.350517], [13.478249, 1.543, 25.980665]]}, "structure_after_relaxing_A": {"symbols": ["O", "O", "O", "O", "O", "O", "O", "O", "O", "O", "O", "O", "O", "O", "O", "O", "O", "O", "O", "O", "O", "O", "O", "O", "O", "O", "O", "O", "O", "O", "O", "O", "O", "O", "O", "O", "In", "In", "In", "Al", "Al", "Al", "Al", "Al", "Al", "Al", "Al", "Al", "Ga", "Ga", "Ga", "Ga", "Ga", "Ga", "Ga", "Ga", "Ga", "Ga", "Ga", "Ga", "O", "O", "O", "O", "O", "O", "O", "O", "O", "O", "O", "O", "O", "O", "O", "O", "O", "O", "O", "O", "O", "O", "O", "O", "O", "O", "O", "O", "O", "O", "O", "O", "O", "O", "O", "O", "Ga", "Ga", "Ga", "Ga", "Ga", "Ga", "Ga", "Ga", "Ga", "Ga", "Ga", "Ga", "Ga", "Ga", "Ga", "Ga", "Ga", "Ga", "Ga", "Ga", "Ga", "Ga", "Ga", "Ga"], "cell": [[14.995654, 0.0, 0.0], [0.0, 3.086, 0.0], [5.978075, 0.0, 27.734019]], "positions": [[3.206512, 0.0, 1.059195], [6.673112, 0.0, 5.634989], [10.206036, 0.0, 10.249747], [11.006667, 1.543, 0.960634], [14.467009, 1.543, 5.570061], [2.973658, 1.543, 10.220067], [13.285064, 0.0, 0.944431], [1.781763, 0.0, 5.57608], [5.306372, 0.0, 10.17753], [5.887348, 1.543, 1.118054], [9.429365, 1.543, 5.727322], [12.971235, 1.543, 10.372824], [8.487362, 0.0, 1.254741], [12.051871, 0.0, 5.83186], [15.563591, 0.0, 10.425846], [0.767849, 1.543, 1.234613], [4.318757, 1.543, 5.80949], [7.84371, 1.543, 10.440813], [10.358995, 0.0, 3.338789], [13.873402, 0.0, 7.959109], [17.187848, 0.0, 12.637427], [2.535878, 1.543, 3.445362], [6.049507, 1.543, 8.054067], [9.633479, 1.543, 12.661042], [5.073352, 0.0, 3.701573], [8.572915, 0.0, 8.303081], [12.180388, 0.0, 12.907038], [12.842863, 1.543, 3.685994], [16.346824, 1.543, 8.302312], [4.73364, 1.543, 12.916356], [15.147258, 0.0, 3.643989], [3.664966, 0.0, 8.239584], [7.079717, 0.0, 12.861285], [7.450095, 1.543, 3.58792], [10.97331, 1.543, 8.183483], [14.632659, 1.543, 12.859521], [11.085281, 0.0, 27.699964], [8.614156, 0.0, 4.595936], [12.149012, 0.0, 9.229541], [18.622695, 1.543, 27.71607], [1.116606, 1.543, 4.612902], [4.634806, 1.543, 9.25149], [13.505678, 0.0, 4.628579], [2.022006, 0.0, 9.224521], [5.414741, 0.0, 13.834919], [5.751895, 1.543, 4.612939], [9.258513, 1.543, 9.206751], [12.893653, 1.543, 13.795401], [14.92362, 0.0, 1.786673], [3.462481, 0.0, 6.363733], [6.97455, 0.0, 10.97907], [7.582817, 1.543, 1.731845], [11.139311, 1.543, 6.319796], [14.690546, 1.543, 10.983789], [3.410155, 0.0, 2.918492], [6.906952, 0.0, 7.497279], [10.493223, 0.0, 12.109756], [11.225582, 1.543, 2.818593], [14.732585, 1.543, 7.423394], [3.080474, 1.543, 12.100239], [13.860073, 0.0, 14.817178], [17.388458, 0.0, 19.482421], [5.849691, 0.0, 24.114488], [6.359242, 1.543, 14.845606], [9.890631, 1.543, 19.482421], [13.382945, 1.543, 24.075686], [8.846041, 0.0, 14.853081], [12.340604, 0.0, 19.471253], [15.80507, 0.0, 24.114677], [16.369453, 1.543, 14.844046], [4.842777, 1.543, 19.471253], [8.291265, 1.543, 24.074879], [3.954551, 0.0, 15.028824], [7.387754, 0.0, 19.689546], [10.871401, 0.0, 24.3375], [11.44438, 1.543, 15.026793], [14.885581, 1.543, 19.689546], [18.349285, 1.543, 24.30105], [5.658054, 0.0, 17.261851], [9.137601, 0.0, 21.888048], [12.814157, 0.0, 26.455757], [13.15722, 1.543, 17.253919], [16.635428, 1.543, 21.888048], [20.044883, 1.543, 26.528026], [15.686124, 0.0, 17.465545], [19.180405, 0.0, 22.106341], [7.567777, 0.0, 26.753693], [8.192961, 1.543, 17.476583], [11.682578, 1.543, 22.106341], [15.292513, 1.543, 26.739535], [10.655005, 0.0, 17.446467], [14.132551, 0.0, 22.095173], [17.703341, 0.0, 26.717334], [18.15289, 1.543, 17.448131], [6.634724, 1.543, 22.095173], [9.960659, 1.543, 26.658482], [15.648662, 0.0, 13.87133], [4.146686, 0.0, 18.491889], [7.601914, 0.0, 23.102204], [8.123454, 1.543, 13.876194], [11.644513, 1.543, 18.491889], [15.123174, 1.543, 23.095894], [8.901703, 0.0, 18.436533], [12.378668, 0.0, 23.085705], [15.96981, 0.0, 27.724907], [16.391147, 1.543, 18.432827], [19.876496, 1.543, 23.085705], [8.234158, 1.543, 27.744271], [10.56098, 0.0, 15.561842], [14.020415, 0.0, 20.227077], [17.495489, 0.0, 24.857701], [18.070355, 1.543, 15.57084], [6.522589, 1.543, 20.227077], [9.964118, 1.543, 24.800886], [14.005849, 0.0, 16.687282], [17.500593, 0.0, 21.350517], [5.909928, 0.0, 25.982638], [6.515469, 1.543, 16.710237], [10.002766, 1.543, 21.350517], [13.653047, 1.543, 25.915396]]}}, "run_times": ["r²SCAN relaxation of a strained layer in the DFT code, 2 runs (20 atoms): 33 to 34 s each on 16 vCPUs (AMD EPYC, Intel Xeon).", "r²SCAN bands and permittivity of a strained layer in the DFT code, 2 runs (20 atoms): 47 to 109 s each on 16 vCPUs (AMD EPYC, Intel Xeon).", "r²SCAN, HSE06, dielectric-dependent hybrid and spin–orbit levels of a strained layer in the DFT code, 2 runs (20 atoms): 33 to 72 s each on 16 vCPUs (AMD EPYC, Intel Xeon).", "r²SCAN relaxation of the superlattice (120 atoms): 56 s on 16 vCPUs (AMD EPYC)."]}